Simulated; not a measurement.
{"formula": "ScHfCo10", "space_group": "Pmmm", "property": "orbital make-up of the electronic states", "method": {"name": "r²SCAN, with Löwdin's projections of the states", "program": "our DFT code", "known_error": "In our tests on 61 crystals, our DFT code and VASP agreed within 0.05 eV on a centre and 1 point on a share nine times in ten, but another choice of orbitals often changes a share by 10 to 60% of itself, and typically moves a centre by 0.1 eV, or by 0.3 for an early metal's d and 0.7 for a metal's p."}, "notes": ["Our DFT code projects the states on free atoms' orbitals, made orthogonal by Löwdin's method, and our own script averages over energy, so counts and shares are approximate.", "A shell's centre is the mean energy of the middle 80% of its filled states, over all its element's atoms, and its marks are the means around their 10% and 90% points. Its count includes its share of the bonds, so a formally empty shell has one too.", "Energies are from the Fermi level, and states are counted down to −12 eV, or −17 for Sc 3d and Hf 5d. A shell may have gaps between its marks, so its centre is a mean and needn't be a level. Weight in a distant band can pull a mark far out, and the centre too.", "Densities of states are of both spins, and are converged to about 5%, except beside narrow peaks and in dips. Those at the Fermi level are averaged over about 0.1 eV, so beside a steep edge they take in its tail.", "The rest of the states lies in shells that aren't named, such as most elements' outer s, or in no orbital, as between the atoms. Most metals' empty p shells aren't projected on, so their neighbours' counts and shares take in part of that weight.", "The d shell of Sc is wide enough to take in part of the neighbours' states, so its weight in the filled states and at the Fermi level can be too high.", "These states are calculated without spin–orbit coupling, which would split Hf 5d.", "The remaining notes are on the crystal's structure and ground state.", "r²SCAN puts the magnetic metals Cr, Fe and Co too low in energy beside many of their compounds, so one that has been made can seem unstable, most of all where that element is among its competing phases.", "r²SCAN can give a metal moments that are too large, or that the real one lacks, and can choose the wrong order."], "structure": {"cell": {"a": 3.951, "b": 4.759, "c": 8.205}, "sites": [["Sc", "1a", 0, 0, 0], ["Hf", "1g", 0, 0.5, 0.5], ["Co", "1d", 0.5, 0, 0.5], ["Co", "1f", 0.5, 0.5, 0], ["Co", "2q", 0, 0, 0.3343], ["Co", "2r", 0, 0.5, 0.1643], ["Co", "4v", 0.5, 0.2503, 0.2512]], "relaxed_in": "r²SCAN", "starting_structure": "a calculated one from the Alexandria database"}, "values": {"filled_shells": {"Sc 3d": {"electrons_per_atom": 1.9, "centre_eV": -2.38, "lower_mark_eV": -5.0, "upper_mark_eV": -0.3}, "Hf 5d": {"electrons_per_atom": 3.1, "centre_eV": -2.93, "lower_mark_eV": -5.4, "upper_mark_eV": -0.6}, "Co 3d": {"electrons_per_atom": 7.8, "centre_eV": -2.9, "lower_mark_eV": -4.8, "upper_mark_eV": -1.1}}, "states_at_the_fermi_level_per_eV_per_atom": 0.86, "mean_states_per_eV_per_atom_in_ranges_from_the_fermi_level": {"−1.5 to 0 eV": 0.78, "−0.3 to 0 eV": 0.92, "0 to 0.3 eV": 1.02, "0 to 1.5 eV": 1.12}, "shares_at_the_fermi_level_percent": {"Co 3d": 75, "Hf 5d": 7, "Sc 3d": 6, "the rest": 13}, "states_at_the_fermi_level_per_eV_per_atom_of_its_element": {"Sc 3d": 0.58, "Hf 5d": 0.68, "Co 3d": 0.77}}, "ground_state": {"method": "r²SCAN", "program": "our DFT code", "energy_above_hull_meV_per_atom": 68, "magnetic_order": "ferromagnetic"}, "notes_on_the_results": {"notes": ["Within 1.5 eV of the Fermi level the density of states, per eV and atom and averaged over about 0.1 eV, is highest (1.43) at the lower end of that range. Within 1.5 eV of the Fermi level it is lowest (0.49) at −0.90 eV."]}, "run_times": {"this_property": ["Our DFT code, r²SCAN single point with density of states (12 atoms, 360 k-points, 1,904-point k-mesh for the density of states, spin-polarised): 3.0 min on 16 vCPUs (Intel Xeon)."]}}